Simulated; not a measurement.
{"formula": "Sr2CoMnO6", "space_group": "I4/mmm", "property": "Bader charges", "method": {"name": "r²SCAN+U (U = 2.3 eV on Co and 1.7 eV on Mn), with Bader's analysis of the density", "program": "our DFT code", "known_error": "In our tests on over 100 crystals, our DFT code's and VASP's mean charges of an element differed by 0.01 e in the median, and by about 0.3 e at most, in perchlorates, where our DFT code's match a calculation with all the electrons."}, "notes": ["A Bader charge is not an oxidation state: in a salt it's usually smaller, and in an alloy it also counts how the atoms share the space.", "Our own script averages the atoms' charges, and gives any maximum of the density on a bond between two like atoms of a non-metal or metalloid to those atoms.", "Electrons between the atoms, as in an electride, count as an atom's unless the density has a maximum there.", "The remaining notes are on the crystal's structure and ground state.", "r²SCAN+U can choose the wrong magnetic order, or give one to a crystal that really has none."], "caution": "The crystal's structure or ground state is in some doubt; see the notes after the results.", "structure": {"cell": {"a": 5.494, "c": 7.549}, "sites": [["Sr", "4d", 0, 0.5, 0.25], ["Co", "2a", 0, 0, 0], ["Mn", "2b", 0, 0, 0.5], ["O", "4e", 0, 0, 0.2468], ["O", "8h", 0.2561, 0.2561, 0]], "relaxed_in": "r²SCAN+U (U = 2.3 eV on Co and 1.7 eV on Mn)", "starting_structure": "a calculated one from the Alexandria database"}, "values": {"mean_charges_e": {"Sr": 1.63, "Co": 1.77, "Mn": 1.98, "O": -1.17}, "mean_basin_volumes_Å3": {"Sr": 15.1, "Co": 7.0, "Mn": 6.6, "O": 11.7}}, "ground_state": {"method": "r²SCAN+U", "program": "our DFT code", "energy_above_hull_meV_per_atom": 63, "magnetic_order": "ferromagnetic"}, "notes_on_the_results": {"notes": ["The remaining notes are on the crystal's structure and ground state.", "The crystal comes out as a metal with its U, which suits insulators: a U favours moments, and an order of charges or orbitals that would open a gap can be missed."]}, "run_times": {"this_property": ["Our DFT code, r²SCAN+U single point with Bader charges (10 atoms, 10×10×10 k-mesh, spin-polarised): 27 s on 16 vCPUs (AMD EPYC)."]}}